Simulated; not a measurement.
{"film": "amorphous In–Zn oxide (In:Zn = 1:1)", "defect": "one added H", "method": "Plane-wave PAW DFT in VASP 6.6.1, with the potentials In_d, Ga_d_GW, Zn, O and H, at 450 eV, in a periodic amorphous cell of about 72 metal atoms, made self-consistent at the one k-point (¼, ¼, ¼). Each run begins with a rough one in PBEsol, which in a charged cell gives a BRMIX warning, as it starts from neutral atoms. Every run is a single point at a structure that r²SCAN relaxed in our DFT code, in a cell that a learned potential had quenched. A defect's structure is a minimum from a search about one site. It needn't be the lowest there, nor its charge the stable one. The cell has one defect for about 100 O, and a uniform background cancels any charge. Its O are matched to the perfect film's by the least movement, which also names any vacant site, and a distance from the defect is from the nearest of that site and its H. r²SCAN and LAK are meta-GGAs, and HSE06 is a screened hybrid. A quadrupole coupling, as NMR sees it, is C_Q = eQV_zz/h, where V_zz is the largest principal value in size of the electric field gradient at the nucleus, with the atoms at rest and no spin. η is that tensor's asymmetry, from 0 to 1, and near 1 the sign of C_Q means little. Q is 2.85783 for ²H, −25.58 for ¹⁷O, 772 for ¹¹⁵In, 107 for ⁷¹Ga and 122 for ⁶⁷Zn, in mb (Pyykkö, Mol. Phys. 116, 1328, 2018), the last good to 8%. The cores are frozen, so their polarisation is left out. The atoms described are any H, any hydroxyl's O, the nearest metal to any H on metal and, where electrons are trapped, the nearby metal or pair of metals whose spheres gain most s electrons in r²SCAN. Beside an H, those must also match the metals that hold the electrons in our DFT code. If that leaves no O or no metal, the most changed one is added, which is that within 4 Å whose 1s level the defect moves most, up or down. In, Ga and Zn count as bonded to O within 2.65, 2.35 and 2.5 Å, and to H within 2.45, 2.2 and 2.25, and H to O within 1.3.", "film's_making": "The film is modelled by 7 cubic, periodic and stoichiometric cells of 162 atoms, with no surface and no hydrogen of their own. A learned potential cooled each from a melt, at 10 K/ps from 1,900 to 700 K, at no pressure. 5 more of this film's cells were dropped for beginning to crystallise. r²SCAN relaxed the cells to zero pressure, though a cube keeps a shear stress of about 1 GPa, and aged them: it put a vacancy (neutral, and +2) or a proton at each O, or a hydride beside each metal atom, relaxed, undid that and relaxed again, and kept any form that was over 0.04 eV lower with no O–O or metal–metal bond. A wider search can still find lower ones. A sputtered or ALD film isn't made so, and its structure may differ.", "known_errors": "Against PySCF's r²SCAN with all electrons in 11 small molecules, the gradients at In, Ga and Zn were on average 10 to 12% too small with the usual potentials, and 2 to 4% with semicore ones, which free the next s and p shells. With either they were about 4% too small at O, and 3% too large at H. In four cells of amorphous InGaZnO₄, semicore potentials raised In's by 10%, Ga's by 9% and Zn's by 4%. No value here is corrected for that. In five defects' cells with the usual potentials, a cutoff of 600 eV or four k-points moved an element's in r²SCAN by under 1% on average. No larger cell was tried, and no second code has repeated a film.", "lab_check": "Against seven measured couplings of Zn, Ga and O in crystalline oxides and hydroxides, r²SCAN's median miss was 20%, which misses our bar of 15%, LAK's 20% and HSE06's 18%. r²SCAN's were 20 to 26% too small at three Ga, 43% at the one Zn, and up to 17% too large at three O. With semicore potentials, which we tried afterwards, its median miss was 18%. We found none at In or H, or in a film.", "series": "Quadrupole couplings: added H atoms in amorphous In–Zn oxide (In:Zn = 1:1)", "cell": {"name": "cell 6, site 132", "atoms_with_no_defect": "In36 Zn36 O90", "side_Å": 12.78, "film's_density_g/cm³": 6.32}, "charge": "+1", "hydrogen_is": "a hydroxyl", "atoms_within_4_Å_of_the_defect_or_described_below,_by_their_numbers_in_this_cell,_xyz_in_Å": "H 162: 0.00 0.00 0.00; O 109: 0.66 0.44 0.56; O 95: -1.50 -0.81 -0.92; Zn 51: 0.00 -0.80 -2.32; Zn 63: -1.58 -1.75 0.79; Zn 45: 0.51 -0.34 2.46; O 132: 0.31 -2.22 1.36; In 20: -2.01 1.29 -1.29; In 30: 0.29 2.51 1.11; O 110: -1.84 2.15 0.62; O 117: -0.36 1.06 -2.68; Zn 52: 2.79 0.61 0.54; Zn 38: 1.57 -2.47 -0.09; O 150: 1.46 -2.02 -1.93; O 102: -2.24 -0.54 2.22; Zn 71: 1.37 1.95 -2.27; O 83: 2.90 0.98 -1.57; O 125: 0.72 3.26 -0.94; O 120: -0.24 1.72 3.07; O 135: 2.51 -0.24 2.49; O 127: 3.41 -1.32 0.09; O 121: 2.45 2.56 1.19; In 17: -2.39 1.56 2.65", "about_this_form": ["The film doesn't go back once this defect is undone, so its changes include a lasting rearrangement."], "nuclei": [{"nucleus": "²H of atom 162", "is": "a hydroxyl's H", "neighbours_(and_how_many_O_each_metal_has)": "nearest O at 0.972 and 1.94 Å; its O has Zn at 2.06 Å (5 O), Zn at 2.14 Å (6 O), In at 2.18 Å (6 O)", "C_Q_MHz": {"r²SCAN": 0.269, "LAK": 0.268, "HSE06": 0.27}, "η": {"r²SCAN": 0.01, "LAK": 0.01, "HSE06": 0.01}}, {"nucleus": "¹⁷O of atom 109", "is": "a hydroxyl's O", "neighbours_(and_how_many_O_each_metal_has)": "Zn at 2.06 Å (5 O), Zn at 2.14 Å (6 O), In at 2.18 Å (6 O); H at 0.972 Å", "from_the_defect_Å": 0.97, "in_the_perfect_film": "Zn at 1.93 Å (4 O), Zn at 2.05 Å (5 O), Zn at 2.05 Å (6 O), In at 2.12 Å (6 O)", "moved_from_there_Å": 0.09, "in_the_perfect_film_in_r²SCAN": {"C_Q_MHz": -2.66, "η": 0.49}, "C_Q_MHz": {"r²SCAN": -6.44, "LAK": -6.68, "HSE06": -6.5}, "η": {"r²SCAN": 0.04, "LAK": 0.05, "HSE06": 0.02}}, {"nucleus": "⁶⁷Zn of atom 38", "is": "the most changed metal within 4 Å", "neighbours": "O at 1.90, 1.94, 2.03 and 2.18 Å; nearest metal In at 2.77 Å", "from_the_defect_Å": 2.93, "in_the_perfect_film": "O at 1.93, 1.93, 2.04 and 2.08 Å; nearest metal Zn at 2.66 Å", "moved_from_there_Å": 1.72, "in_the_perfect_film_in_r²SCAN": {"C_Q_MHz": -20.2, "η": 0.41}, "C_Q_MHz": {"r²SCAN": 32.3, "LAK": 32.9, "HSE06": 32.8}, "η": {"r²SCAN": 0.69, "LAK": 0.68, "HSE06": 0.73}}], "other_atoms_within_4_Å": {"columns": "the atom (and its neighbours), its distance from the defect in Å, C_Q in MHz in the perfect film in r²SCAN, the same here in r²SCAN, LAK and HSE06, and η here in r²SCAN", "rows": ["O 95 (In2Zn2) 1.94 2.73 1.40 1.31 1.52 0.42", "Zn 51 (4 O) 2.45 21.5 -21.0 -21.3 -22.2 0.80", "Zn 63 (4 O) 2.49 15.7 13.5 13.8 13.7 0.22", "Zn 45 (5 O) 2.54 -17.6 -21.9 -22.3 -22.6 0.38", "O 132 (InZn3) 2.62 -2.53 2.31 2.17 2.40 0.53", "In 20 (5 O) 2.72 132 201 199 212 0.53", "In 30 (6 O) 2.76 -112 -103 -102 -111 0.87", "O 110 (In3Zn) 2.90 -3.11 -3.04 -2.82 -3.21 0.54", "O 117 (In2Zn2) 2.90 -1.49 1.55 1.44 1.68 0.88", "Zn 52 (6 O) 2.90 -7.4 -9.8 -10.1 -10.0 0.98", "O 150 (InZn3) 3.15 1.61 -2.10 -2.13 -2.14 0.38", "O 102 (InZn3) 3.20 1.50 -1.13 1.02 -1.27 0.88", "Zn 71 (4 O) 3.29 21.0 20.7 21.1 20.8 0.20", "O 83 (In2Zn2) 3.44 2.05 2.05 1.90 2.19 0.16", "O 125 (In2Zn2) 3.47 1.71 1.75 1.64 1.85 0.89", "O 120 (In3Zn2) 3.52 1.02 1.12 1.06 1.16 0.53", "O 135 (InZn3) 3.55 -1.87 1.65 1.55 1.73 0.77", "O 127 (In3Zn2, was In3Zn) 3.66 2.66 2.50 2.42 2.65 0.62", "O 121 (In2Zn2) 3.74 3.00 2.99 -2.74 3.22 0.96", "In 17 (6 O) 3.89 -82 -80 -78 -83 0.34"]}, "run_times": ["r²SCAN ground state, with core levels and field gradients, in VASP, 2 runs (162 to 163 atoms): 517 to 652 s each on 16 vCPUs (AMD EPYC, Intel Xeon).", "LAK ground state, with core levels and field gradients, in VASP (163 atoms): 709 s on 16 vCPUs (Intel Xeon).", "HSE06 ground state, with core levels and field gradients, in VASP (163 atoms): 2,349 s on 16 vCPUs (Intel Xeon)."]}